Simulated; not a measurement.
{"formula": "Hf2TiNi4Sb4", "space_group": "I-42m", "property": "quasiparticle band gap", "method": {"name": "G₀W₀ from r²SCAN with the DFT code's correction for the incomplete basis, without phonons or spin–orbit coupling, but for the values that name the coupling", "program": "The DFT code, with the basis correction from", "known_error": "In our tests on 9 compounds of Fe, Co or Ni, G₀W₀ from r²SCAN with the basis correction and the self-energy's diagonal alone missed 9 measured band gaps by 0.3 eV on average (by 35% in the median) and by 0.4 at worst, and was too wide in 8 and too narrow in 1. Spin–orbit coupling was included in 7 of those tests."}, "notes": ["If the gap lies between d levels of Ni, it is among the least sure in GW, and can change by over 0.5 eV with the functional that GW starts from.", "For the gap with spin–orbit coupling, each band edge is moved as the coupling moves it in r²SCAN.", "Coordinates of k are in the reciprocal axes of the conventional cell."], "values": {"band_gap_eV": 0.8, "gap_type": "indirect", "valence_top_at": "zone-boundary point k = (0.5, 0.5, 0)", "conduction_bottom_at": "zone-boundary point k = (0, 0, 1)", "least_direct_gap_eV": 1.04, "least_direct_gap_at": "Γ", "numerical_error_eV": 0.25, "quasiparticle_weight_at_valence_top": 0.75, "quasiparticle_weight_at_conduction_bottom": 0.72, "gap_between_the_same_states_in_r²SCAN_eV": 0.67, "gap_between_the_same_states_with_bare_exchange_eV": 3.4, "band_gap_with_spin_orbit_eV": 0.8, "least_direct_gap_with_spin_orbit_eV": 1.04}, "structure": {"cell": {"a": 5.988, "c": 11.842}, "sites": [["Hf", "4d", 0, 0.5, 0.25], ["Ti", "2a", 0, 0, 0], ["Ni", "8i", 0.2344, 0.2344, 0.1264], ["Sb", "4c", 0, 0.5, 0], ["Sb", "4e", 0, 0, 0.2637]], "relaxed_in": "r²SCAN", "starting_structure": "a calculated one from the Open Quantum Materials Database"}, "ground_state": {"method": "r²SCAN", "program": "dft", "energy_above_hull_meV_per_atom": 9, "band_gap_eV": 0.66, "band_gap_with_spin_orbit_eV": 0.66, "magnetic_order": "none"}, "notes_on_the_results": {"notes": ["On 64 k-points, with the screening and the empty bands cut off at 100 eV, G₀W₀'s gap is an unconverged 1.08 eV between the final edge states. Extrapolating the mesh, from 32 and 64 points, changes that by 0.00 eV. The DFT code's own correction for the incomplete basis, taken from two further runs on that finer mesh, one without it and one with it and with the program's own choice of bands and screening cutoff, changes it by −0.28 eV. The numerical error is about ±0.25 eV, mostly from the basis. The basis's share of that error isn't measured for this crystal, but is taken as 40% of the correction, and at least 0.25 eV.", "The compact d levels of Ni and Ti converge very slowly with the basis in GW, so where they form a band edge, the gap rests on the DFT code's correction for that basis, and may be off by a few tenths of an eV. Its accuracy isn't established for Ti, where the error may be larger.", "Spin–orbit coupling changes r²SCAN's gap by under 0.02 eV.", "As is usual, this G₀W₀ takes only the self-energy's diagonal, and linearises the quasiparticle equation. The weights Z are from the runs without the basis correction.", "The DFT code gives the quasiparticle levels and their correction for the basis, and our own scripts extrapolate them in k-points and interpolate them onto a denser mesh of k-points."]}, "run_times": {"this_property": ["G₀W₀@r²SCAN quasiparticle energies with their ground state (11 atoms, 32 k-points, 580 bands, 100 eV screening cutoff): 2.6 min on 4 vCPUs (Intel Xeon).", "G₀W₀@r²SCAN quasiparticle energies with their ground state (11 atoms, 4×4×4 k-mesh, 580 bands, 100 eV screening cutoff): 1.9 min on 16 vCPUs (Intel Xeon).", "r²SCAN single point with band energies, 2 runs (11 atoms, 147 k-points): 19 s (bands at 3 k-points) and 24 s (bands at 10 k-points) on 4 vCPUs (Intel Xeon).", "G₀W₀@r²SCAN quasiparticle energies without the basis correction, with their ground state (11 atoms, 4×4×4 k-mesh, 580 bands, 100 eV screening cutoff): 1.8 min on 16 vCPUs (Intel Xeon).", "G₀W₀@r²SCAN quasiparticle energies with the basis correction, with their ground state (11 atoms, 4×4×4 k-mesh, 410 bands, 100 eV screening cutoff): 2.3 min on 16 vCPUs (Intel Xeon).", "r²SCAN+SOC single point with band energies (11 atoms, 75 k-points, with a search for the band edges over many further k-points): 39 s on 16 vCPUs (Intel Xeon).", "Together these used 2.0 vCPU-hours."]}}